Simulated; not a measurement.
{"formula": "Bi3RuO7", "space_group": "C222_1", "property": "surface energy and band edges", "of": {"face": "(0 0 1)", "termination": "half a plane of O, with half a plane of BiRu at 0.27 Å, half a plane of O at 0.54 Å and Bi2O3 at 2.14 Å beneath it as cut"}, "method": {"name": "r²SCAN on a slab", "program": "dft"}, "notes": ["The cut isn't flat, but goes round some atoms.", "The cut breaks 14.4 Bi–O (2.26 to 2.55 Å) and 2.4 Ru–O (1.96 Å) bonds per nm², for the two new faces together.", "The slab is bare and stoichiometric. A learned potential (PET-OMat) chose its cut and starting positions, from which r²SCAN relaxed it.", "The values leave out spin–orbit coupling.", "The remaining notes are on the crystal's structure and ground state.", "The magnetic orders were compared without spin–orbit coupling, which is strong on Ru, and can change which is lowest.", "r²SCAN can choose the wrong magnetic order, or give one to a crystal that really has none."], "caution": "Some of these results are doubtful; see the notes after them.", "structure": {"cell": {"a": 7.784, "b": 10.733, "c": 7.5}, "sites": [["Bi", "4a", 0.0438, 0, 0], ["Bi", "8c", 0.2354, 0.2629, 0.7585], ["Ru", "4a", 0.5012, 0, 0], ["O", "4b", 0, 0.1358, 0.25], ["O", "4b", 0, 0.5527, 0.25], ["O", "4b", 0, 0.862, 0.25], ["O", "8c", 0.1684, 0.3715, 0.0389], ["O", "8c", 0.1983, 0.3816, 0.4671]], "relaxed_in": "r²SCAN", "starting_structure": "a calculated one from the Alexandria database", "slab": {"atoms": 88, "thickness_A": 15.0, "surface_cell": {"a": 7.78, "b": 10.73, "gamma": 90.0}}}, "values": {"surface_energy_J_per_m2": null, "ionisation_energy_eV": null, "electron_affinity_eV": null}, "ground_state": {"method": "r²SCAN", "program": "dft", "energy_above_hull_meV_per_atom": 14, "magnetic_order": "antiferromagnetic"}, "notes_on_the_results": {"notes": ["More than 3.5 Å below the face, neighbouring atoms move 0.5 Å against each other as the slab relaxes, so it may no longer be a piece of this crystal. So its figures are unreliable, and none is given as a value.", "The remaining notes are on the crystal's structure and ground state.", "The ground state's band edges weren't searched for again with spin–orbit coupling, so its gap with that may be too wide.", "Without a U, the gap in r²SCAN of a compound with moments on an open d shell can be several times too narrow."], "on_the_method": {"known_error": "None applies, since it gives no value."}}, "run_times": {"this_property": ["The learned potential PET-OMat, first guess at the structure, which DFT may not use (44 atoms): 11 s on 4 vCPUs (AMD EPYC).", "The learned potential PET-OMat, screening and relaxations of candidate slabs, 6 runs: from 10 s (at most 96 atoms) to 10 min (at most 200 atoms, 8 faces) on 16 vCPUs, summing to 25 min.", "r²SCAN single point, 14 runs (spin-polarised): from 47 s (44 atoms, 60 k-points) to 13 min (132 atoms, 12 k-points, cell with vacuum) on 16 vCPUs (AMD EPYC), summing to 60 min.", "r²SCAN single point, 8 runs (spin-polarised, cell with vacuum): from 8.5 min (220 atoms, 9 k-points) to 95 min (220 atoms, 25 k-points) on 32 vCPUs, summing to 4.2 h.", "r²SCAN relaxation in a fixed cell, 8 runs (spin-polarised, cell with vacuum): from 4.0 min (88 atoms, 6 k-points, 8 steps) to 17 min (132 atoms, 6 k-points, 17 steps) on 16 vCPUs (AMD EPYC), summing to 73 min.", "r²SCAN relaxation in a fixed cell, 2 runs (spin-polarised, cell with vacuum): 9.2 min (132 atoms, 15 k-points, 6 steps) and 20 min (220 atoms, 6 k-points, 12 steps) on 32 vCPUs (AMD EPYC).", "r²SCAN single point with band energies, 3 runs (spin-polarised): from 21 s (44 atoms, 18 k-points, bands at 1 k-point) to 11 min (132 atoms, 12 k-points, bands at 17 k-points, cell with vacuum) on 16 vCPUs (AMD EPYC), summing to 12 min.", "r²SCAN single point with band energies, 2 runs (spin-polarised, cell with vacuum): 17 min (220 atoms, 9 k-points, bands at 14 k-points) and 35 min (132 atoms, 40 k-points, bands at 17 k-points) on 32 vCPUs.", "HSE06 single point with band energies (44 atoms, 18 k-points, bands at 6 k-points, spin-polarised): 3.2 min on 32 vCPUs (AMD EPYC).", "HSE06 single point, unfinished (88 atoms, 6 k-points, spin-polarised, cell with vacuum): 5.0 h on 32 vCPUs (AMD EPYC).", "Together these used 385 vCPU-hours.", "These runs were for 6 cuts of its faces together."]}}